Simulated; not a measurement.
{"formula": "SrFe(SeO4)2", "space_group": "P-1", "property": "band gap and magnetic moments under pressure", "method": {"name": "r²SCAN+U (U = 2.5 eV on Fe), from cells of slightly less and more volume with the shape and atoms relaxed, at 0 K", "program": "dft", "known_error": "In our tests of r²SCAN on nine mostly stiff crystals without moments, the gap's dE/d ln V was on average 1.0 eV from the measured one and its dE/dP 7 meV per GPa, though a soft crystal's error per GPa can be many times that, and those tests say nothing of a magnet's slopes."}, "notes": ["The remaining notes are on the crystal's structure and ground state.", "The crystal's structure is within 0.1 Å of space group R-3.", "In our tests on oxides, the gap in r²SCAN with a U missed measured ones by 0.5 eV on average, and was about as often too wide as too narrow.", "r²SCAN+U can choose the wrong magnetic order, or give one to a crystal that really has none.", "With a U, an order of the d orbitals can distort a crystal far more than it really does."], "caution": "Some of these results are doubtful; see the notes after them.", "values": {"gap_slope_with_pressure_meV_per_GPa": -1.5, "gap_slope_with_log_volume_eV": 0.09, "least_direct_gap_slope_with_log_volume_eV": 0.25, "log_moment_slope_with_log_volume": 0.0, "hydrostatic_bulk_modulus_GPa": 57.4}, "structure": {"cell": {"a": 4.957, "b": 4.975, "c": 7.823, "alpha": 90.37, "beta": 108.38, "gamma": 119.61}, "sites": [["Sr", "1a", 0, 0, 0], ["Fe", "1g", 0, 0.5, 0.5], ["Se", "2i", 0.4935, 0.2455, 0.7399], ["O", "2i", 0.1308, 0.2218, 0.6763], ["O", "2i", 0.231, 0.457, 0.3227], ["O", "2i", 0.356, 0.6791, 0.0336], ["O", "2i", 0.4562, 0.9088, 0.6753]], "relaxed_in": "r²SCAN+U (U = 2.5 eV on Fe)", "starting_structure": "a calculated one from the Alexandria database"}, "ground_state": {"method": "r²SCAN+U", "program": "dft", "energy_above_hull_meV_per_atom": 94, "band_gap_eV": 2.06, "magnetic_order": "ferromagnetic", "kind_of_order_is_decided_in_this_method": false}, "notes_on_the_results": {"notes": ["With 2% less and more volume (steps of 0.02 in ln V), and the shape and atoms relaxed, in the same magnetic order, the pressure changes by +1.22 and −1.08 GPa, which is a bulk modulus of 57.4 GPa. Each 1% of volume changes a by 0.21%, b by 0.23% and c by 0.51%, and the angles too.", "The r²SCAN+U gap changes by −3 meV when squeezed and by +1 meV when stretched, so dE/d ln V is 0.09 eV and dE/dP is −1.5 meV per GPa. The two sides differ, so that slope is rough.", "The least direct gap changes by −6 meV when squeezed and by +4 meV when stretched, so its dE/d ln V is 0.25 eV and its dE/dP is −4.4 meV per GPa.", "The integral of the spin density's size, which is 0.34 μB per atom, changes by 0.00% when squeezed and by 0.00% when stretched, so d ln m/d ln V is 0.00. The net moment doesn't change.", "A slope of under 1 eV in the volume is within the method's error, so even its sign is unsure.", "The remaining notes are on the crystal's structure and ground state.", "The crystal's relaxation began in space group R-3 with 12 atoms in the primitive cell, and didn't keep that symmetry.", "The magnetic order is undecided, since the lowest states are too close to rank with confidence.", "The gap depends on the order: in r²SCAN+U and on the same k-points, another state, with opposed spins and no net moment, has a gap that is 0.07 eV wider."]}, "run_times": {"this_property": ["r²SCAN+U relaxation in a fixed cell, 9 runs (12 atoms, 256 k-points, spin-polarised): from 22 s (1 step) to 1.9 min (6 steps) on 16 vCPUs (AMD EPYC), summing to 10 min.", "r²SCAN+U single point with band energies, 3 runs (12 atoms, 256 k-points, spin-polarised): from 20 s to 38 s (both of those: bands at 115 k-points) on 16 vCPUs (AMD EPYC), summing to 86 s.", "Together these used 3.1 vCPU-hours."]}}